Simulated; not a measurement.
{"formula": "KCu6P2", "space_group": "P4/mmm", "property": "orbital make-up of the electronic states", "method": {"name": "r²SCAN, with Löwdin's projections of the states", "program": "our DFT code", "known_error": "In our tests on 61 crystals, our DFT code and VASP agreed within 0.05 eV on a centre and 1 point on a share nine times in ten, but another choice of orbitals often changes a share by 10 to 60% of itself, and typically moves a centre by 0.1 eV, or by 0.3 for an early metal's d and 0.7 for a metal's p."}, "notes": ["Our DFT code projects the states on free atoms' orbitals, made orthogonal by Löwdin's method, and our own script averages over energy, so counts and shares are approximate.", "A shell's centre is the mean energy of the middle 80% of its filled states, over all its element's atoms, and its marks are the means around their 10% and 90% points. Its count includes its share of the bonds, so a formally empty shell has one too.", "Energies are from the Fermi level, and states are counted down to −12 eV, or −17 for K 3p and P 3p. A shell may have gaps between its marks, so its centre is a mean and needn't be a level. Weight in a distant band can pull a mark far out, and the centre too.", "Densities of states are of both spins, and are converged to about 5%, except beside narrow peaks and in dips. Those at the Fermi level are averaged over about 0.1 eV, so beside a steep edge they take in its tail.", "The empty d shell of K isn't projected on, though those of Ca, Sr and Ba are. So the other atoms' figures take in part of that weight, and can read up to about a fifth higher than they would beside one of those three.", "The rest of the states lies in shells that aren't named, such as most elements' outer s, or in no orbital, as between the atoms. Most metals' empty p shells aren't projected on, so their neighbours' counts and shares take in part of that weight."], "values": {"filled_shells": {"K 3p": {"electrons_per_atom": 6.0, "centre_eV": -14.47, "lower_mark_eV": -14.6, "upper_mark_eV": -14.4}, "Cu 3d": {"electrons_per_atom": 9.8, "centre_eV": -3.13, "lower_mark_eV": -4.6, "upper_mark_eV": -1.8}, "P 3p": {"electrons_per_atom": 4.2, "centre_eV": -3.44, "lower_mark_eV": -6.0, "upper_mark_eV": -0.7}}, "states_at_the_fermi_level_per_eV_per_atom": 0.33, "mean_states_per_eV_per_atom_in_ranges_from_the_fermi_level": {"−1.5 to 0 eV": 0.45, "−0.3 to 0 eV": 0.32, "0 to 0.3 eV": 0.28, "0 to 1.5 eV": 0.2}, "shares_at_the_fermi_level_percent": {"P 3p": 42, "Cu 3d": 33, "the rest": 25}, "states_at_the_fermi_level_per_eV_per_atom_of_its_element": {"Cu 3d": 0.17, "P 3p": 0.63}}, "structure": {"cell": {"a": 4.072, "c": 8.848}, "sites": [["K", "1a", 0, 0, 0], ["Cu", "1b", 0, 0, 0.5], ["Cu", "1d", 0.5, 0.5, 0.5], ["Cu", "4i", 0, 0.5, 0.3342], ["P", "2h", 0.5, 0.5, 0.2242]], "relaxed_in": "r²SCAN", "starting_structure": "a calculated one from the Alexandria database"}, "ground_state": {"method": "r²SCAN", "program": "our DFT code", "energy_above_hull_meV_per_atom": 21, "magnetic_order": "none"}, "notes_on_the_results": {"notes": ["Within 1.5 eV of the Fermi level the density of states, per eV and atom and averaged over about 0.1 eV, is highest (0.63) at the lower end of that range. Within 1.5 eV of the Fermi level it is lowest (0.16) at +1.10 eV."]}, "run_times": {"this_property": ["Our DFT code, r²SCAN single point with density of states (9 atoms, 324 k-points, 2,048-point k-mesh for the density of states): 20 s on 16 vCPUs (Intel Xeon)."]}}